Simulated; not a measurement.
{"formula": "MgPt2Si", "space_group": "Cmcm", "property": "relaxed structure and formation energy", "method": {"name": "r²SCAN", "program": "our DFT code", "known_error": "On alloys and other crystals with few anions or none in our tests, it missed measured formation enthalpies by 0.05 eV per atom and volumes by 1.5% on average. Its competing phases and elements may have used one too. Put on one zero, their energies agreed within 0.13 meV per atom in nine of ten, but about one magnetic run in fifty ended in another state."}, "notes": ["A learned potential took the relaxation's first steps, and DFT finished it. No distortion of lower symmetry was looked for, except any that an order of spins or orbitals brings, so the crystal may be unstable against one.", "The values with spin–orbit coupling rest on a further run, with no atom moved. All the others leave it out. In our tests on six compounds, our DFT code and VASP differed by 0.01 eV per atom on average in the coupling's effect on the formation energy.", "The hull is built from a list of measured and predicted phases of these elements, in the same method. Most of those were relaxed by a learned potential and then loosely by DFT, which in a few left the potential's cell as it was.", "In our tests the cohesive energies of 22 transition metals missed by 0.4 eV per atom on average, and a compound carries its elements' errors in proportion.", "The states at the Fermi level are averaged over about 0.1 eV.", "The formation energy is relative to hcp Mg, fcc Pt and diamond Si.", "Our list of phases has no other structure of this formula, so none was compared."], "values": {"formation_energy_eV_per_atom": -0.826, "energy_above_hull_meV_per_atom": 13, "cohesive_energy_eV_per_atom": 5.26, "band_gap_eV": 0.0, "states_at_fermi_level_per_eV_per_atom": 0.22, "unenhanced_sommerfeld_coefficient_mJ_per_K2_per_mol_of_atoms": 0.52, "density_g_per_cm3": 11.93, "volume_Å3_per_atom": 15.4, "magnetic_order": "none", "formation_energy_with_spin_orbit_eV_per_atom": -0.796, "band_gap_with_spin_orbit_eV": 0.0, "states_at_fermi_level_with_spin_orbit_per_eV_per_atom": 0.23, "dimensions_of_bonding": 3, "is_polar": false, "nearest_neighbours_Å": {"Pt–Si": 2.42, "Mg–Si": 2.81}, "neighbours": {"Mg": "3 Si (1 at 2.81 and 2 at 2.92 Å), 8 Pt (4 at 2.83 and 4 at 2.88 Å) and 2 Mg at 3.39 Å", "Pt": "3 Si (1 at 2.42 and 2 at 2.47 Å), 4 Mg (2 at 2.83 and 2 at 2.88 Å) and 4 Pt (1 at 2.89, 1 at 2.90 and 2 at 2.97 Å)", "Si": "6 Pt (2 at 2.42 and 4 at 2.47 Å) and 3 Mg (1 at 2.81 and 2 at 2.92 Å)"}, "shortest_distances_of_other_pairs_Å": {"Si–Si": 3.39}, "lowest_mixture_of_other_formulas": [{"formula": "Mg2Pt3Si", "space_group": "R-3m", "share_of_atoms": 0.536, "formation_energy_eV_per_atom": -0.87, "structure_is_by_analogy": true}, {"formula": "Mg4Pt7Si6", "space_group": "Im-3m", "share_of_atoms": 0.304, "formation_energy_eV_per_atom": -0.824, "structure_is_by_analogy": true}, {"formula": "Pt2Si", "space_group": "I4/mmm", "share_of_atoms": 0.161, "formation_energy_eV_per_atom": -0.769, "structure_is_from": "the Materials Project"}], "energy_above_that_mixture_meV_per_atom": 13}, "structure": {"cell": {"a": 3.393, "b": 10.383, "c": 6.995}, "sites": [["Mg", "4c", 0, 0.0311, 0.25], ["Pt", "8f", 0, 0.3636, 0.0434], ["Si", "4c", 0, 0.7605, 0.25]], "relaxed_in": "r²SCAN", "before_relaxation": {"source": "a calculated one from the Open Quantum Materials Database", "space_group": "Cmcm", "cell": {"a": 3.402, "b": 10.488, "c": 7.051}, "sites": [["Mg", "4c", 0, 0.0315, 0.25], ["Pt", "8f", 0, 0.3644, 0.0424], ["Si", "4c", 0, 0.7607, 0.25]]}}, "notes_on_the_results": {"notes": ["The relaxed crystal is itself among the listed phases, one from OQMD.", "No lower state came from starting with parallel spins.", "Its electrons could fill whole bands, but these overlap the next by at least 1.81 eV."]}, "run_times": {"relaxation_and_ground_state": ["The learned potential PET-MAD, first guess at the structure, which DFT may not use (8 atoms): 16 s on 4 vCPUs (AMD EPYC).", "Our DFT code, r²SCAN single point, 5 runs (8 atoms): from 10 s (288 k-points, light settings) to 21 s (750 k-points) on 4 vCPUs (AMD EPYC), summing to 76 s.", "Our DFT code, r²SCAN relaxation, 2 runs (8 atoms): 8 s (324 k-points, 5 steps) and 14 s (750 k-points, 4 steps) on 16 vCPUs (AMD EPYC).", "Our DFT code, r²SCAN single point with band energies (8 atoms, 400 k-points, bands at 301 k-points): 9 s on 16 vCPUs (AMD EPYC).", "Our DFT code, r²SCAN single point with density of states (8 atoms, 144 k-points, 1,152-point k-mesh for the density of states): 22 s on 4 vCPUs (AMD EPYC).", "Our DFT code, r²SCAN+SOC single point with density of states (8 atoms, 144 k-points, 1,152-point k-mesh for the density of states): 16 s on 16 vCPUs (AMD EPYC).", "Together these used 20 vCPU-minutes."]}}